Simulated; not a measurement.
{"molecule": "Fe(C2H4)(CO)4", "what": "The cross section and rate for the ionisation of tetracarbonyl(ethylene)iron by electrons, with its polarisability, in the gas", "formula": "C6H4FeO4", "ligands": {"C2H4": "ethylene", "CO": "carbonyl"}, "about": "Each species is calculated as one molecule in vacuum, in its lowest form found. Molecules are chosen to fill series, and some have never been made.", "series": ["The ions of M(C2H4)(CO)4, in the gas", "The ions of Fe(CO)4L (L neutral), in the gas"], "method": {"structure": "The lowest form found of the neutral, a singlet, from starts that the learned potential OrbMol-v2 proposed. It was relaxed in ωB97X-D3(BJ), in PySCF.", "cross_section": "The binary-encounter-Bethe (BEB) model of Kim and Rudd (Phys. Rev. A 50, 3954), a formula with no fitted constant, on the binding and kinetic energies of Hartree–Fock orbitals from PySCF 2.15.1. Those are in def2-TZVP. The level with the largest share (98%) of the orbital that ωB97X-D3(BJ)'s ion lacks is moved to ωB97M-V's vertical ionisation energy, as is any that lies above that, and the others keep Hartree–Fock's energies, which are often too deep. The rates depend strongly on those levels, so they're rougher than the peak. It's the total over all the ions that a collision gives, but leaves out excitation followed by autoionisation. Orbitals of like energies are listed together. Atoms beyond Ne have that basis uncontracted, and SBKJC core potentials, after Huo and Kim (Chem. Phys. Lett. 319, 576). Ionisation from those cores is left out.", "on_G₀W₀'s_levels": "The same sum, on ωB97X-D3(BJ)'s orbitals in that basis, with their binding energies from PySCF's G₀W₀ (density-fitted, by analytic continuation), and with no level moved. Each estimates a band of the photoelectron spectrum, without spin–orbit coupling, though beyond about 20 eV a real band often breaks up into satellites. Levels that DFT puts deeper than 40 eV only keep DFT's energies, and are marked so. A level's make-up is Löwdin's, in the free atoms' orbitals.", "dipole_and_polarisability": "ωB97M-V without its VV10 term, in PySCF, with all electrons in x2c-TZVPPall and diffuse functions. The polarisability is the electronic part alone, from the dipole in small static fields."}, "checks_against_measurements": ["On 1 measured peak cross section of a transition metal's compound, BEB on Hartree–Fock's levels is off by 0.30 Å² (2.0%), but that is too few to judge. BEB on G₀W₀'s levels is off by 9.7%.", "The rates, and the cross sections away from the peak, aren't checked.", "On 23 measured first photoelectron bands of transition metals' compounds (mostly closed shells), G₀W₀ is off by a mean of 0.25 eV (2.6%) and at most 0.7 eV, which passes the limit of 5% that was set beforehand. Their deeper levels aren't checked.", "On 16 measured polarisabilities (of hydrides, halides, three metallocenes and OsO4), ωB97M-V is off by a mean of 0.31 Å³ (3.6%), which passes the limit of 6% that was set beforehand, as do its trends. It had no case like this one, so this counts as unchecked."], "doubts": ["Some of these results are doubtful; see the notes after them."], "vertical_ionisation_energy_eV": {"ωB97M-V": 8.05, "PBE0-D3(BJ)": 8.23, "r²SCAN-D4": 8.49, "B2GP-PLYP-D3(BJ)": 9.45}, "Hartree–Fock_orbitals_[binding_eV,kinetic_eV,electrons]": [[7.9, 72.8, 2, "moved to the ionisation energy"], [10.4, 57.3, 2], [11.9, 117.2, 2], [12.7, 129.7, 2], [13.2, 160.4, 2], [13.7, 52.7, 2], [15.7, 39.1, 2], [15.8, 43.9, 2], [17.0, 61.0, 4], [17.2, 53.4, 4], [17.7, 54.7, 4], [18.1, 52.9, 4], [18.4, 48.1, 4], [18.4, 55.1, 2], [19.8, 54.7, 2], [21.6, 34.3, 2], [22.2, 70.3, 6], [23.2, 57.6, 2], [27.8, 37.7, 2], [41.4, 77.6, 8], [74.3, 104.0, 6], [114.8, 56.5, 2], [308.4, 436.1, 12], [562.4, 794.4, 8]], "BEB_cross_section_Å²": {"10 eV": 0.244, "12 eV": 0.625, "15 eV": 1.45, "20 eV": 3.73, "30 eV": 9.17, "50 eV": 14.8, "70 eV": 16.8, "100 eV": 17.5, "200 eV": 15.3, "500 eV": 9.75, "1000 eV": 6.12}, "its_peak": {"eV": 98, "Å²": 17.5}, "BEB_rate_coefficient_for_Maxwellian_electrons_m³_per_s": {"kT = 2 eV": {"value": 3.5e-16, "with_the_methods'_highest_and_lowest_ionisation_energies": [2e-16, 3.5e-16]}, "kT = 3 eV": {"value": 2.4e-15, "with_the_methods'_highest_and_lowest_ionisation_energies": [1.8e-15, 2.4e-15]}, "kT = 5 eV": {"value": 1.6e-14, "with_the_methods'_highest_and_lowest_ionisation_energies": [1.3e-14, 1.6e-14]}, "kT = 10 eV": {"value": 9.2e-14, "with_the_methods'_highest_and_lowest_ionisation_energies": [8.6e-14, 9.2e-14]}}, "on_G₀W₀'s_levels": {"G₀W₀_levels_[binding_eV,kinetic_eV,electrons,make-up]": [[8.1, 97.3, 2, "45% Fe 3d, 37% C 2p"], [8.2, 119.9, 2, "57% Fe 3d, 21% C 2p"], [9.0, 151.7, 2, "80% Fe 3d"], [9.3, 141.4, 2, "73% Fe 3d"], [10.6, 54.2, 2, "76% C 2p"], [13.0, 31.7, 2, "49% C 2p, 45% H 1s"], [14.1, 50.8, 2, "32% C 2s, 30% C 2p"], [14.7, 37.6, 2, "66% C 2p, 23% H 1s"], [14.7, 68.5, 2, "31% O 2p, 26% C 2s"], [14.7, 73.4, 2, "27% Fe 3d, 26% C 2s"], [15.5, 50.1, 2, "55% O 2p, 35% C 2p"], [15.7, 55.7, 6, "67% O 2p, 28% C 2p"], [16.3, 52.6, 8, "57% O 2p, 35% C 2p"], [16.8, 42.1, 2, "49% C 2p, 32% O 2p"], [17.0, 60.3, 2, "50% O 2p"], [18.8, 71.7, 4, "53% O 2p"], [19.3, 68.3, 2, "51% O 2p, 20% C 2s"], [19.6, 34.9, 2, "36% C 2s, 35% H 1s"], [19.7, 55.0, 2, "32% C 2s, 23% O 2p"], [24.2, 38.7, 2, "62% C 2s, 21% H 1s"], [34.9, 78.7, 8, "57% O 2s"], [63.8, 103.6, 6, "98% Fe 3p", "DFT's"], [99.1, 56.2, 2, "94% Fe 3s", "DFT's"], [282.2, 435.4, 12, "99% C 1s", "DFT's"], [525.4, 793.7, 8, "100% O 1s", "DFT's"]], "BEB_cross_section_Å²": {"10 eV": 0.411, "12 eV": 1.09, "15 eV": 2.3, "20 eV": 5.97, "30 eV": 12.6, "50 eV": 18.8, "70 eV": 20.9, "100 eV": 21.4, "200 eV": 18.4, "500 eV": 11.6, "1000 eV": 7.24}, "its_peak": {"eV": 92, "Å²": 21.4}, "BEB_rate_coefficient_for_Maxwellian_electrons_m³_per_s": {"kT = 2 eV": 5.7e-16, "kT = 3 eV": 3.9e-15, "kT = 5 eV": 2.4e-14, "kT = 10 eV": 1.3e-13}, "agreement": "Its first level, at 8.10 eV, is 1% above ωB97M-V's vertical ionisation energy. Its peak is 22% above that on Hartree–Fock's levels, and its rate at kT = 3 eV is 60% above theirs."}, "in_ωB97M-V": {"dipole_moment_D": 1.02, "mean_polarisability_Å³": 16.6}, "atoms_in_ωB97X-D3(BJ)_Å": "Fe 0.000 0.000 0.000; C -0.603 0.789 1.829; C -1.170 -0.495 1.649; H -1.223 1.684 1.715; H 0.234 0.927 2.521; H -0.774 -1.352 2.201; H -2.230 -0.595 1.395; C -0.153 -1.436 -1.071; O -0.255 -2.354 -1.746; C 1.050 1.294 -0.678; O 1.716 2.121 -1.101; C 1.417 -0.753 0.859; O 2.288 -1.223 1.422; C -1.479 0.754 -0.745; O -2.419 1.227 -1.182", "notes_on_the_results": {"doubts": ["The double hybrid lies 0.95 eV outside the other functionals' range for the vertical ionisation energy. Either side may be wrong, as where one determinant describes a species badly.", "In B2GP-PLYP-D3(BJ), Fe(C2H4)(CO)4⁺ at the neutral's structure slid away from the electronic state that it started in."]}, "run_times": ["ωB97X-D3(BJ) relaxations of a neutral species, with its vibrations, and its single points in four functionals and with spin–orbit coupling, and its ions at that structure, its Hartree–Fock orbitals and its dipole in small fields, in PySCF (15 atoms): 1,818 s on 8 vCPUs (AMD EPYC).", "ωB97X-D3(BJ) single points of a neutral and its cation, with the neutral's Hartree–Fock orbitals and G0W0 levels, in PySCF (15 atoms): 432 s on 8 vCPUs (Intel Xeon)."]}